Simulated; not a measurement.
{"formula": "Ti5Ta", "space_group": "Cm", "property": "altermagnetism and spin splitting", "method": {"name": "r²SCAN", "program": "dft", "known_error": "Its classing of a given order agreed with a second analysis for all 137 antiferromagnets in our tests, so it is as sure as the calculated order and structure."}, "notes": ["In the calculated order, spins are parallel out to 2.79 Å, and opposed in all of the Ti2–Ti5 pairs at 2.95 Å and in all of the Ti3–Ti5 pairs at 2.97 Å. An element's sites are numbered as they come in the structure. The real crystal's pattern can be another.", "The values leave out spin–orbit coupling."], "caution": "The crystal's structure or ground state is in some doubt; see the notes after the results.", "structure": {"cell": {"a": 10.861, "b": 2.789, "c": 8.044, "beta": 120.72}, "sites": [["Ti", "2a", 0, 0, 0], ["Ti", "2a", 0.0024, 0, 0.3388], ["Ti", "2a", 0.2518, 0, 0.9959], ["Ti", "2a", 0.4905, 0, 0.6623], ["Ti", "2a", 0.7455, 0, 0.665], ["Ta", "2a", 0.7454, 0, 0.3259]], "relaxed_in": "r²SCAN", "starting_structure": "a calculated one from the Alexandria database"}, "values": {"is_altermagnet": false, "largest_spin_moment_within_a_sphere_μB": 0.46}, "ground_state": {"method": "r²SCAN", "program": "dft", "energy_above_hull_meV_per_atom": 55, "magnetic_order": "antiferromagnetic"}, "notes_on_the_results": {"notes": ["It isn't an altermagnet, since a translation takes one spin's atoms to the other's, which makes the two spins' bands the same at every k-point. None of the orders that were searched is one.", "The remaining notes are on the crystal's structure and ground state.", "DFT often gives a metal weak moments that the real one lacks, so this one's may not be real."]}}